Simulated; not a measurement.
{"formula": "Ti3BBi", "space_group": "P6_3/mmc", "property": "optical response and colour of a metal", "method": {"name": "r²SCAN", "program": "dft", "known_error": "In our tests on 21 metals, its reflectance near 633 nm missed the measured one by 4 percentage points in the median, but by 19 to 28 in copper, TiN and AuAl₂, and in an earlier test by 38 in VN."}, "notes": ["The spectrum is that of independent particles, without local fields or spin–orbit coupling. The free electrons' damping isn't calculated, but taken as 0.1 eV. The transitions between bands are smeared by 0.1 eV, and their lifetimes, which would smooth peaks and dips, are left out.", "A reflectance is a flat surface's at normal incidence, and the colour is that of its mirror reflection in daylight. They and ε are means over polarisations. The film is free-standing and has that mean ε, and the sunlight is AM1.5G. The sphere is far smaller than the wavelength, and a value for a range is a mean over photon energy. The dip is the lowest clear local minimum from 390 to 750 nm, and its place is only rough.", "The lowest plasmon is taken as the first energy at which ε₁ rises through zero with an ε₂ under 2, or under 5 if that zero is sharp. The strongest peak of energy loss can lie far higher. Over 8 eV ε₁ often grazes zero, so the plasmon can be many eV wide, and another zero could have counted. Its energy hasn't been tested against measurement."], "structure": {"cell": {"a": 6.088, "c": 5.049}, "sites": [["Ti", "6h", 0.8326, 0.6652, 0.25], ["B", "2a", 0, 0, 0], ["Bi", "2c", "1/3", "2/3", 0.25]], "relaxed_in": "r²SCAN", "starting_structure": "a calculated one from the Alexandria database"}, "values": {"unscreened_plasma_energy_of_free_electrons_eV": 2.02, "polarisation_of_plasmon_and_onset": "none, as they are those of the mean ε", "lowest_plasmon_eV": 17.78, "interband_onset_eV": null, "reflectance_percent": {"450 nm": 46, "550 nm": 41, "633 nm": 49, "650 nm": 50}, "permittivity_at_633_nm": {"ε1": 0.55, "ε2": 15}, "dip_in_reflectance": {"wavelength_nm": 520, "reflectance_percent": 38}, "interband_ε2": {"0.5 eV": 74, "0.75 eV": 46, "1 eV": 44, "1.25 eV": 37, "1.5 eV": 21, "2 eV": 15, "3 eV": 13, "5 eV": 12}, "colour_CIELAB": {"L*": 71, "a*": 8, "b*": -3, "C*": 8}, "sunlight_absorbed_by_an_opaque_piece_percent": 46, "daylight_through_a_10_nm_film_percent": 34, "width_of_hyperbolic_range_eV": 0.0, "absorption_of_a_small_sphere_in_water_um2_per_um3": {"400 to 700 nm": 14, "700 to 1350 nm": 5.7}, "mean_interband_ε2_from_800_to_2500_nm": 42}, "ground_state": {"method": "r²SCAN", "program": "dft", "energy_above_hull_meV_per_atom": 103, "magnetic_order": "none"}, "notes_on_the_results": {"notes": ["The mean ε₁ first rises through zero at 0.15 eV, but with an ε₂ of 191 that is too damped to count as a plasmon. The lowest zero that is sharp, or has little loss, is the plasmon at 17.78 eV.", "Up to 8 eV, the mean ε₂ of the transitions between bands has local peaks of 16 at 2.8 eV and 18 at 4.2 eV. It is already over 1 at 0.3 eV, the lowest energy that is looked at, so no onset is given. A clear window, in which it stays under 1 just above the plasmon, is looked for only where the plasmon lies under 5 eV.", "At 633 nm, depending on the polarisation, it reflects 47% across c and 52% along c, a contrast of 5 points.", "Between 0.5 and 5 eV, a small sphere of it in water absorbs with its most prominent peak at 2.24 eV, where its cross-section for each volume is 16 μm² per μm³ and ε is 1.1 + 11i for the polarisation that absorbs most. By 5 eV that cross-section has risen further, to 44. The sphere's plasmon needs ε₁ near −3.5 and a small ε₂.", "From 1.65 eV to 1.93 eV, ε₁ is negative for one polarisation and positive for another, and that is the widest of several such stretches. But to count as hyperbolic it has to be larger in size than ε₂ in both, and no such range is 0.05 eV wide. Within that stretch it comes nearest at 1.67 eV, where ε is −1.3 + 18i across c and 1.3 + 15i along c."]}, "run_times": {"this_property": ["r²SCAN single point with independent-particle optics (10 atoms, 441 k-points, 134 bands, k·p interpolation between the k-points): 94 s on 4 vCPUs (Intel Xeon)."]}}